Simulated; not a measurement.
{"formula": "C19H17NS", "space_group": "P-1", "property": "band gap", "method": {"name": "HSE06, without phonons or spin–orbit coupling, but for the values that name the coupling", "program": "dft", "known_error": "In our tests on crystals of molecules or rare-gas atoms, HSE06's gap was 2 to 4.6 eV narrower than our G₀W₀'s and 3.8 narrower than one measured band gap, though 0.3 above one edge of absorption."}, "notes": ["Coordinates of k are in the reciprocal axes of the conventional cell."], "values": {"band_gap_eV": 4.74, "gap_type": "indirect, but nearly direct", "valence_top_at": "zone-boundary point k = (0, 0.5, 0)", "conduction_bottom_at": "zone-boundary point k = (0.5, 0, 0)", "least_direct_gap_eV": 4.75, "least_direct_gap_at": "zone-boundary point k = (0.5, 0, 0)", "band_gap_with_spin_orbit_eV": 4.74}, "structure": {"cell": {"a": 7.111, "b": 10.383, "c": 10.834, "alpha": 110.22, "beta": 92.97, "gamma": 105.72}, "sites": [["C", "2i", 0.0204, 0.4908, 0.1639], ["C", "2i", 0.0372, 0.3697, 0.0635], ["C", "2i", 0.0919, 0.7661, 0.9579], ["C", "2i", 0.1211, 0.163, 0.7145], ["C", "2i", 0.1223, 0.5218, 0.7532], ["C", "2i", 0.144, 0.384, 0.6508], ["C", "2i", 0.2034, 0.0957, 0.7843], ["C", "2i", 0.2202, 0.3033, 0.7267], ["C", "2i", 0.2326, 0.267, 0.3124], ["C", "2i", 0.2326, 0.7798, 0.8753], ["C", "2i", 0.2466, 0.6588, 0.7726], ["C", "2i", 0.2589, 0.153, 0.2081], ["C", "2i", 0.2888, 0.4184, 0.5564], ["C", "2i", 0.3044, 0.2903, 0.4431], ["C", "2i", 0.3846, 0.1677, 0.8677], ["C", "2i", 0.3965, 0.1938, 0.4612], ["C", "2i", 0.4022, 0.3757, 0.8121], ["C", "2i", 0.414, 0.0823, 0.3503], ["C", "2i", 0.4837, 0.3087, 0.8818], ["H", "2i", 0.0216, 0.8939, 0.3491], ["H", "2i", 0.0625, 0.8198, 0.5404], ["H", "2i", 0.0851, 0.8599, 0.0399], ["H", "2i", 0.1166, 0.5971, 0.1772], ["H", "2i", 0.1483, 0.3811, -0.0002], ["H", "2i", 0.1243, -0.0139, 0.7736], ["H", "2i", 0.1591, 0.3381, 0.2921], ["H", "2i", 0.2067, 0.1357, 0.1057], ["H", "2i", 0.2431, 0.4904, 0.5163], ["H", "2i", 0.3352, 0.8845, 0.8906], ["H", "2i", 0.357, 0.6732, 0.7095], ["H", "2i", 0.3757, 0.6339, 0.0519], ["H", "2i", 0.4357, 0.4774, 0.6166], ["H", "2i", 0.4515, 0.115, 0.9198], ["H", "2i", 0.4578, 0.2064, 0.5598], ["H", "2i", 0.4807, 0.4861, 0.8251], ["H", "2i", 0.4866, 0.0067, 0.3624], ["N", "2i", 0.3482, 0.0612, 0.225], ["S", "2i", 0.107, 0.7126, 0.4465]], "relaxed_in": "r²SCAN+rVV10", "starting_structure": "a measured one from the Crystallography Open Database"}, "ground_state": {"method": "r²SCAN+rVV10", "program": "dft", "energy_above_hull_meV_per_atom": 174, "band_gap_eV": 3.84, "magnetic_order": "none"}, "notes_on_the_results": {"notes": ["Spin–orbit coupling doesn't change the gap in r²SCAN on this structure, and so is taken not to change HSE06's.", "The remaining notes are on the crystal's structure and ground state.", "Its volume ends 6% smaller than in the measured structure from which it began. The calculation leaves out thermal and zero-point expansion."]}, "run_times": {"this_property": ["HSE06 single point with band energies (76 atoms, 12 k-points, bands at 6 k-points): 45 s on 32 vCPUs (Intel Xeon).", "r²SCAN single point, 2 runs (76 atoms): 11 s (16 k-points) and 40 s (60 k-points) on 16 vCPUs (Intel Xeon).", "r²SCAN single point with band energies, 3 runs (76 atoms, 16 k-points): from 20 s (bands at 65 k-points) to 42 s (bands at 30 k-points) on 16 vCPUs, summing to 98 s.", "r²SCAN+SOC single point with band energies (76 atoms, 16 k-points, with a search for the band edges over many further k-points): 77 s on 16 vCPUs (Intel Xeon).", "Together these used 84 vCPU-minutes.", "Of these, the runs added for a study of the band edges with spin–orbit coupling (methods run: r²SCAN, r²SCAN+SOC) used 60 vCPU-minutes.", "A calculation may also rest on runs that weren't added for it."]}}